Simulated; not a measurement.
{"film": "amorphous In–Mg oxide (In:Mg = 5:1)", "defect": "one added H", "series": "Added H atoms in amorphous In–Mg oxide (In:Mg = 5:1), from site to site", "method": "Plane-wave PAW DFT in our DFT code, at the one k-point (¼, ¼, ¼) and at the film's own fixed lattice. r²SCAN found the structures, with the middle of a smooth cutoff at 330 eV in the searches and then at 540 eV. HSE06, DD-PBE0 and HISS are single points at those structures, at 510 eV. DD-PBE0 has 1/ε∞ = 0.254 of exact exchange, by the film's calculated ε∞, and HISS is a double range-separated hybrid. An even number of electrons was relaxed without spin, and then tested for a lower magnetic state in r²SCAN, but in the hybrids only at saddles with a narrow gap. \"HSE06, relaxed\" is no single point, but has each structure converged again in HSE06. At each charge DFT relaxed starting structures about the site, and for a full shell that stayed there a learned potential proposed more. The lowest form at the site was taken, which needn't be the lowest in the cell. Where hops were searched, it then settled, step by step, into any lower minimum that it reaches with its electrons kept, either over less than 0.2 eV or, if that minimum is no hop away, by a way no higher than its lowest hop. Values are for the settled form unless they say otherwise. H was searched throughout one sphere, of radius 3.5 Å about an O, so its forms lie at different places. At +1 it's a hydroxyl. At −1 it was searched as H⁻ on metal, and separately as a hydroxyl beside two electrons that metals trap within 4.2 Å of the H, and a level takes the lower of those in each method unless it says otherwise. That second search mostly began by drawing two metals together as the O between them made way, or by making room for a lone pair on any Sn, Sb or Ge. It had no learned potential, hops or settling, so how fast its form arises is unknown, and charge 0 wasn't started from it. A hop moves an O or H by over 1.5 Å to another site, or changes what an H is bonded to. It keeps any trapped electrons at every minimum and saddle on its way, and in r²SCAN has a barrier back of at least 0.15 eV. Its barrier is r²SCAN's highest saddle over the start, with no zero-point energy or correction for images. Where it has several, those within 0.1 eV of that one were tested too, and some lower ones, as where its prefactor is large. Its rate adds the waiting time over any of them that lengthens the wait by a quarter or more in some method. An untested one may still be the slowest. A rate is along that one way, and counts no time in any minimum but the start. A hop's end may fall further. A single hop may be undone, so these aren't the activation energies of diffusion. Climbing-image nudged elastic bands (NEBs) ran towards the likeliest neighbouring minima. A saddle was sought at each hump, and any that converged was relaxed down both sides, until saddles, or NEBs with no hump, joined the two ends, or a few rounds had run. The lowest hops found are given, with each sort of end in turn. Rates are from harmonic transition-state theory with quantum modes and no thermal expansion, times Skodje and Truhlar's tunnelling factor for a parabolic barrier. A prefactor is one saddle's rate divided by exp(−barrier/kT), so it includes the zero-point energy, which the barrier leaves out. Every method's rate has r²SCAN's prefactor, in which any other mode within 15 cm⁻¹ of zero counts as 15. The modes are the whole cell's, at the lower cutoff. Structures and charges are r²SCAN's. A metal counts as bonded to O and to H within 2.65 and 2.45 Å for In and 2.65 and 2.45 Å for Mg. A bond to O is broken or made if it passes that by 0.15 Å on both sides. Coordinates are in Å from the O, the vacant site, the H or the middle of two H.", "film's_making": "The film is modelled by 6 cubic and periodic cells of 145 atoms, with no surface and no hydrogen of their own. They're fully oxidised (In at +3, Mg at +2), so no cation dopes them, and they have no carriers. A learned potential cooled each from a melt, at 30 K/ps from 1,900 to 700 K, at no pressure. Its cations began mixed at random, and cells so small can't show whether they would separate. 2 more of this film's cells were dropped for beginning to crystallise. r²SCAN relaxed the cells to zero pressure, though a cube keeps a shear stress, mostly of 1 to 2 GPa, and aged them: it put a vacancy (neutral, and +2) or a proton at each O, or a hydride beside each metal atom, relaxed, undid that and relaxed again, and kept forms that were over 0.04 eV lower with no O–O or metal–metal bond. A wider search can still find lower ones. A sputtered or ALD film isn't made so, and its structure may differ.", "known_errors": "A random sample of defects was repeated, across some tens of amorphous oxides of In or Sn with various other cations. At the same structures, 55 r²SCAN barriers differed in VASP by 0.04 eV (root mean square; 5% of their mean). Against the RPA at the same structures, 227 barriers differed by 14% of their mean in r²SCAN, 8% in HSE06, 7% in DD-PBE0 and 18% in HISS (root mean squares). On average r²SCAN's were 7% lower, and HISS's 7% higher. The following tests are of the same methods in amorphous In–Ga–Zn oxides, and not in this film. At 34 sites r²SCAN's search was repeated with twice the effort and another seed. Of their 50 lowest barriers, 37 stayed within 0.05 eV. The rest moved by a median of 24%, and three several-fold, mostly as the defect began in another form. At the full cutoff and with opposite finite differences, 12 hops' r²SCAN prefactors moved by 0.08 of a decade (root mean square; 20%), but the harmonic approximation itself wasn't tested. Converged again in cells eight times as large, in r²SCAN at the lower cutoff, 61 barriers moved by 0.10 eV (root mean square; 12% of their mean), and most where the defect rearranges the film widely. Nine more had saddles whose filled level lay over r²SCAN's conduction edge or within 0.3 eV of it, and at least four of those ionised. Even with their electrons kept at the defect, the nine fell by 25% on average (17% in HSE06 at those structures), and two by over 75%. ", "lab_check": "Nothing that this method gives for defects in this film has been checked against measurements. Against six measured amorphous oxides with Sn or Mg, HSE06's gaps were on average 31% too narrow, and HISS's and DD-PBE0's 12 and 15% off (root mean squares). What follows is of the same method in oxides of In, Ga and Zn alone. We found no measurement of single hops in a film, or of H⁻'s, so only H⁺'s long-range diffusion was tested. For H⁺ in crystalline In₂O₃, HSE06's diffusivity at 450 °C was 6 times the measured one, within our bar of 30 times, but its activation energy was 44% (0.21 eV) too high, which misses our bar of 25%. In amorphous InGaZnO₄, HSE06's diffusivity (a geometric mean of eight cells) was off from four measured ones by a factor of 12 (from the logarithms' root mean square), within the bar of 30, being about 12 times too low at 100 °C and 19 times too high at 400. Its activation energy was 54% (0.44 eV) over the slope through those four, which misses the bar of 25%, and the other methods' were 46 to 68% over. The search was widened after the first comparison, in which HSE06 had a factor of 14 and 61%. The four are from one study, by way of a later paper's figure, of films rich in H whose ratio we took to be 1:1:1, and don't lie on one line: deuterium's slope up to 200 °C is 0.89 eV, and H's from 300 °C is 1.29. In crystalline ZnO, where we set no bar as measured slopes disagree, HSE06's diffusivity at 300 °C was about 85 times two measured ones, which traps may lower. Models of films' anneals and transistors' drift that were built on like calculations have missed their tests against measurements.", "cell": {"atoms": "In50 Mg10 O85", "side_Å": 12.32, "film's_density_g/cm³": 6.47}, "site": "cell 5, site 129, an O that was chosen at random, apart from its cell's others", "charges": [{"charge": "+1", "start": {"hydrogen_is": "a hydroxyl", "hydrogen": [{"nearest_O_Å": 1.035, "next_O_Å": 1.42, "between_those_O_Å": 2.45, "nearest_O's_metals": "In at 2.13 Å (6 O), In at 2.14 Å (6 O), In at 2.30 Å (6 O)", "Bader_charge_e": 0.63}]}, "search": "16 relaxations at neighbouring places, 32 NEBs and 35 saddles", "hops": [{"hop": "the proton moves to another O", "saddles_on_the_way": 2, "H_moves_Å": [2.06], "film's_change": {"furthest_move": "O by 0.90 Å", "move_over_0.5_Å": "5 O", "bonds_broken": "4 In–O", "bonds_made": "5 In–O and 2 Mg–O"}, "saddle": {"its_unstable_mode_moves_most": "H", "hydrogen": [{"nearest_O_Å": 1.169, "next_O_Å": 1.21, "between_those_O_Å": 2.33, "nearest_O's_metals": "In at 2.06 Å (6 O), In at 2.07 Å (5 O), In at 2.45 Å (6 O)", "Bader_charge_e": 0.61}], "atoms_within_3.5_Å_of_the_moving_H_xyz": "H 0.00 0.00 0.00; O 0.78 -0.05 0.87; O -0.39 0.28 -1.11; In 0.74 2.02 -0.45; In 1.28 -1.93 0.22; O -2.73 0.20 0.21; O -0.32 2.41 1.30; In 0.73 1.01 2.65; O -0.43 -2.55 1.40; In 0.69 0.11 -2.92; O 1.23 -1.87 -2.03; In -2.45 0.32 -1.85; In -2.46 -1.75 0.81; O -1.63 -2.70 -1.09; O 2.60 2.05 0.52; In -2.46 2.08 1.07", "imaginary_wavenumber_cm⁻¹": 586}, "end": {"hydrogen_is": "a hydroxyl", "hydrogen": [{"nearest_O_Å": 0.969, "next_O_Å": 2.08, "between_those_O_Å": 2.64, "nearest_O's_metals": "In at 2.08 Å (5 O), In at 2.13 Å (6 O), In at 2.63 Å (6 O)", "Bader_charge_e": 0.56}]}, "end_over_the_start_eV": {"r²SCAN": 0.23, "HSE06": 0.42, "DD-PBE0": 0.42, "HISS": 0.59, "HSE06, relaxed": 0.43}, "barrier_eV": {"r²SCAN": 0.41, "HSE06": 0.55, "DD-PBE0": 0.56, "HISS": 0.71, "HSE06, relaxed": 0.55}, "barrier's_range_across_methods": {"eV": 0.3, "percent_of_their_mean": 54}, "zero-point_change_eV": -0.13, "other_saddles_that_slow_it": [{"over_r²SCAN's_highest_eV": {"r²SCAN": -0.09, "HSE06": -0.16, "DD-PBE0": -0.17, "HISS": -0.3}, "imaginary_wavenumber_cm⁻¹": 168, "zero-point_change_eV": -0.03, "prefactor_THz": {"100 °C": 39.0, "250 °C": 42.0, "400 °C": 47.0}}], "rates": {"100 °C": {"prefactor_THz": 310.0, "log10_of_the_rate_per_second": {"r²SCAN": 8.8, "HSE06": 7.1, "DD-PBE0": 7.0, "HISS": 4.9, "HSE06, relaxed": 7.0}, "range_in_decades": 3.9, "H's_rate_over_D's": 1.9}, "250 °C": {"prefactor_THz": 130.0, "log10_of_the_rate_per_second": {"r²SCAN": 10.0, "HSE06": 8.8, "DD-PBE0": 8.7, "HISS": 7.3, "HSE06, relaxed": 8.7}, "range_in_decades": 2.7, "H's_rate_over_D's": 1.6}, "400 °C": {"prefactor_THz": 87.0, "log10_of_the_rate_per_second": {"r²SCAN": 10.7, "HSE06": 9.8, "DD-PBE0": 9.7, "HISS": 8.6, "HSE06, relaxed": 9.7}, "range_in_decades": 2.1, "H's_rate_over_D's": 1.4}}, "notes": ["Its rates, and H's over D's (in r²SCAN), count the other saddle given too, while the barrier and the prefactor beside them are those of r²SCAN's highest alone. A height over it is from single points at both saddles, as the search left them, with spin tested only at a narrow gap. Relaxed HSE06 takes HSE06's."]}, {"hop": "the proton moves to another O", "saddles_on_the_way": 2, "H_moves_Å": [1.99], "film's_change": {"furthest_move": "O by 0.75 Å", "move_over_0.5_Å": "2 O and 1 In", "bonds_broken": "2 In–O", "bonds_made": "2 In–O and 2 Mg–O"}, "saddle": {"its_unstable_mode_moves_most": "H", "hydrogen": [{"nearest_O_Å": 1.205, "next_O_Å": 1.25, "between_those_O_Å": 2.45, "nearest_O's_metals": "In at 2.12 Å (6 O), In at 2.27 Å (6 O), In at 2.39 Å (6 O), In at 2.62 Å (6 O)", "Bader_charge_e": 0.6}], "atoms_within_3.5_Å_of_the_moving_H_xyz": "H 0.00 0.00 0.00; O 0.50 1.10 0.04; O -0.64 -1.08 0.00; In -1.58 1.67 -0.67; O 2.21 -0.68 -0.93; In 2.17 -0.48 1.30; In -1.54 -0.39 2.05; In 1.56 1.34 -1.77; O -1.81 1.52 1.40; In 0.85 -2.14 -1.64; O 0.53 -1.14 2.54; In -2.18 -1.80 -1.39; O -0.47 2.02 -2.42; O -2.53 0.14 -1.98; O 2.29 1.41 2.14; O 0.16 -0.89 -3.35", "imaginary_wavenumber_cm⁻¹": 967}, "end": {"hydrogen_is": "a hydroxyl", "hydrogen": [{"nearest_O_Å": 0.992, "next_O_Å": 1.74, "between_those_O_Å": 2.71, "nearest_O's_metals": "In at 2.22 Å (5 O), In at 2.40 Å (6 O), In at 2.56 Å (6 O), In at 2.64 Å (6 O)", "Bader_charge_e": 0.59}]}, "end_over_the_start_eV": {"r²SCAN": 0.2, "HSE06": 0.28, "DD-PBE0": 0.28, "HISS": 0.38, "HSE06, relaxed": 0.29}, "barrier_eV": {"r²SCAN": 0.42, "HSE06": 0.55, "DD-PBE0": 0.56, "HISS": 0.72, "HSE06, relaxed": 0.56}, "barrier's_range_across_methods": {"eV": 0.3, "percent_of_their_mean": 53}, "zero-point_change_eV": -0.14, "other_saddles_that_slow_it": [{"over_r²SCAN's_highest_eV": {"r²SCAN": -0.1, "HSE06": -0.17, "DD-PBE0": -0.18, "HISS": -0.31}, "imaginary_wavenumber_cm⁻¹": 168, "zero-point_change_eV": -0.03, "prefactor_THz": {"100 °C": 39.0, "250 °C": 42.0, "400 °C": 47.0}}], "rates": {"100 °C": {"prefactor_THz": 950.0, "log10_of_the_rate_per_second": {"r²SCAN": 9.0, "HSE06": 7.5, "DD-PBE0": 7.4, "HISS": 5.3, "HSE06, relaxed": 7.4}, "range_in_decades": 3.7, "H's_rate_over_D's": 1.5}, "250 °C": {"prefactor_THz": 380.0, "log10_of_the_rate_per_second": {"r²SCAN": 10.2, "HSE06": 9.2, "DD-PBE0": 9.1, "HISS": 7.7, "HSE06, relaxed": 9.1}, "range_in_decades": 2.6, "H's_rate_over_D's": 1.3}, "400 °C": {"prefactor_THz": 250.0, "log10_of_the_rate_per_second": {"r²SCAN": 11.0, "HSE06": 10.2, "DD-PBE0": 10.1, "HISS": 9.0, "HSE06, relaxed": 10.1}, "range_in_decades": 1.9, "H's_rate_over_D's": 1.3}}, "notes": ["Its rates, and H's over D's (in r²SCAN), count the other saddle given too, while the barrier and the prefactor beside them are those of r²SCAN's highest alone. A height over it is from single points at both saddles, as the search left them, with spin tested only at a narrow gap. Relaxed HSE06 takes HSE06's."]}, {"hop": "the proton moves to another O", "saddles_on_the_way": 1, "H_moves_Å": [2.11], "film's_change": {"furthest_move": "O by 0.41 Å", "bonds_made": "1 In–O and 1 Mg–O"}, "saddle": {"its_unstable_mode_moves_most": "H", "hydrogen": [{"nearest_O_Å": 1.203, "next_O_Å": 1.27, "between_those_O_Å": 2.48, "nearest_O's_metals": "In at 2.27 Å (6 O), In at 2.27 Å (6 O), In at 2.34 Å (6 O)", "Bader_charge_e": 0.57}], "atoms_within_3.5_Å_of_the_moving_H_xyz": "H 0.00 0.00 0.00; O -0.70 0.98 -0.03; O 0.74 -1.03 0.05; In -1.22 -1.73 -0.79; In 2.19 0.28 0.81; In 0.18 1.21 -2.11; O -1.51 -1.41 1.31; In -1.12 0.43 2.21; O 2.06 0.68 -1.41; O -0.14 -0.98 -2.46; O 1.05 0.76 2.51; In 1.91 -1.46 -1.72; In -2.73 1.46 -0.90; O -3.15 -0.67 -0.80", "imaginary_wavenumber_cm⁻¹": 1004}, "end": {"hydrogen_is": "a hydroxyl", "hydrogen": [{"nearest_O_Å": 0.969, "next_O_Å": 2.23, "between_those_O_Å": 2.94, "nearest_O's_metals": "In at 2.27 Å (6 O), In at 2.34 Å (6 O), In at 2.56 Å (6 O)", "Bader_charge_e": 0.52}]}, "end_over_the_start_eV": {"r²SCAN": 0.54, "HSE06": 0.61, "DD-PBE0": 0.61, "HISS": 0.7, "HSE06, relaxed": 0.61}, "barrier_eV": {"r²SCAN": 0.84, "HSE06": 0.92, "DD-PBE0": 0.93, "HISS": 1.04, "HSE06, relaxed": 0.92}, "barrier's_range_across_methods": {"eV": 0.2, "percent_of_their_mean": 21}, "zero-point_change_eV": -0.09, "rates": {"100 °C": {"prefactor_THz": 53.0, "log10_of_the_rate_per_second": {"r²SCAN": 2.3, "HSE06": 1.4, "DD-PBE0": 1.2, "HISS": -0.3, "HSE06, relaxed": 1.3}, "range_in_decades": 2.7, "H's_rate_over_D's": 3.5}, "250 °C": {"prefactor_THz": 19.0, "log10_of_the_rate_per_second": {"r²SCAN": 5.2, "HSE06": 4.5, "DD-PBE0": 4.4, "HISS": 3.3, "HSE06, relaxed": 4.4}, "range_in_decades": 1.9, "H's_rate_over_D's": 2.3}, "400 °C": {"prefactor_THz": 12.0, "log10_of_the_rate_per_second": {"r²SCAN": 6.8, "HSE06": 6.2, "DD-PBE0": 6.2, "HISS": 5.3, "HSE06, relaxed": 6.2}, "range_in_decades": 1.5, "H's_rate_over_D's": 1.9}}}]}, {"charge": "−1", "start": {"hydrogen_is": "H on metal", "hydrogen": [{"nearest_O_Å": 2.61, "its_metals": "In at 1.81 Å (4 O), In at 1.88 Å (5 O)", "Bader_charge_e": -0.44}]}, "search": "42 relaxations at neighbouring places, 13 NEBs and 16 saddles", "ionising": "It can give electrons to the conduction band, as it becomes a hydroxyl. In r²SCAN the lowest such way found has its top 1.48 eV over the start. That is only an upper bound, and has no rate, since the band lies well over its true edge at this k-point.", "hops": "None with a converged saddle and its electrons trapped all the way was found within about 2.5 eV, which doesn't show that there is none."}], "note_on_the_runs": "A run of rough relaxations has up to four, with the time of all and the steps of the longest.", "run_times": ["rough r²SCAN relaxations of a search, in our DFT code, 16 runs (146 atoms): 109 to 1,674 s each on 4 vCPUs (AMD EPYC, Intel Xeon).", "rough r²SCAN bands, with their saddles and descents, in our DFT code, 45 runs (146 atoms): 240 to 3,689 s each on 4 vCPUs (AMD EPYC, Intel Xeon).", "r²SCAN saddle search and single point, in our DFT code, 4 runs (146 atoms): 173 to 306 s each on 8 vCPUs (AMD EPYC, Intel Xeon).", "single points in HSE06, DD-PBE0, HISS, with the search for lower states, in our DFT code, 6 runs (146 atoms): 43 to 54 s each on one H100.", "HSE06 saddle search and single point, in our DFT code, 3 runs (146 atoms): 28 to 30 s each on one H100.", "r²SCAN relaxation and single point, in our DFT code, 3 runs (146 atoms): 141 to 293 s each on 8 vCPUs (AMD EPYC, Intel Xeon).", "HSE06 relaxation and single point, in our DFT code, 3 runs (146 atoms): 23 to 31 s each on one H100.", "the whole cell's rough r²SCAN force constants, by finite differences, in our DFT code, 5 runs (146 atoms): 139 to 154 s each on one H100.", "single points in r²SCAN, HSE06, DD-PBE0, HISS, with the search for lower states, in our DFT code, 3 runs (146 atoms): 40 to 71 s each on one H100."]}